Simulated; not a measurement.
{"formula": "Cs2MnF6", "space_group": "Fm-3m", "property": "lattice thermal conductivity", "of": {"temperature_K": 600}, "method": {"name": "the phonons' Boltzmann equation with three-phonon, four-phonon and isotope scattering but none by spins, and wave-like tunnelling between branches, on forces from r²SCAN+U", "program": "The DFT code, phono3py 4.13 and FourPhonon 1.3, with our own scripts for the force constants", "known_error": "In our tests near 300 K, some in PBEsol, crystals that were too anharmonic for this method or had imaginary modes came out at 0.3 to 4 times the measured value."}, "notes": ["The crystal is taken as perfectly ordered, and any mixing of its elements on one kind of site, as in a solid solution, would usually lower the conductivity, and greatly if their masses differ widely.", "The forces are those of the ferromagnetic state that was calculated, at 0 K. Heat that the spins carry is left out, and so is their scattering of phonons. That scattering would lower the lattice's part, above all where the spins are disordered. In our test at 300 K, MnF₂, MnO and MnTe, and NiO and Fe₂O₃ with a U, came out at 0.7 to 1.4 times their measured conductivities, but Cr₂O₃ at 3.4 times.", "Wavevectors q are in the reciprocal axes of the conventional cell.", "The remaining notes are on the crystal's structure and ground state.", "In our tests on five chlorides and bromides, the gap in r²SCAN with a U was up to 1.5 eV too narrow. We have tested no fluoride, whose gap may be several eV too narrow.", "r²SCAN+U can choose the wrong magnetic order, or give one to a crystal that really has none."], "caution": "Some of these results are doubtful; see the notes after them.", "structure": {"cell": {"a": 8.945}, "sites": [["Cs", "8c", 0.25, 0.25, 0.25], ["Mn", "4a", 0, 0, 0], ["F", "24e", 0.203, 0, 0]], "relaxed_in": "r²SCAN+U (U = 1.7 eV on Mn)", "starting_structure": "a calculated one from the Materials Project"}, "values": {"conductivity_W_per_m_K": null}, "ground_state": {"method": "r²SCAN+U", "program": "dft", "energy_above_hull_meV_per_atom": 0, "magnetic_order": "ferromagnetic", "kind_of_order_is_decided_in_this_method": false}, "notes_on_the_results": {"notes": ["The conductivity isn't settled, since at 600 K the calculated widths of its phonons are on average 31.9% of their frequencies, counting none as over 100%, and we trust this perturbation theory only up to 8%. Without four-phonon scattering, whose calculated rates are unsure once they are so high, the mean width would be 2.8%. The fitted force constants give no imaginary phonon.", "The solution itself came to 0.87 W/(m K), as a mean over directions. That and the figures below may be far off, and count as no values. In our tests, crystals that were too anharmonic mostly came out at 0.4 to 0.9 times their measured conductivities, but CuI at 4 times. The force constants were fitted to the forces in 56 randomly displaced supercells, with Born charges found by perturbation theory with PBEsol+U, on the crystal as relaxed in that, with a U of 3.9 eV on Mn.", "The heat capacity is 1.99 MJ/(m³ K). In displacements as large as classical thermal motion's, the cubic forces are 28% of the harmonic ones. The strongest bonds set that figure, which says little of a loosely held atom. Over all the modes, most of which carry little heat, the phonons' widths are on average 31.9% of their frequencies, and would be 2.8% without four-phonon scattering. Four-phonon collisions make 34% of the scattering of those that carry the heat.", "Half of the heat is carried by phonons below 25 cm⁻¹, and nine tenths below 61, in a spectrum that reaches 654 and whose widest gap runs from 333 to 495. Half is carried by free paths of over 5.3 nm, in modes that hold 0.84% of the heat capacity. Half is carried by phonons that are faster than 1.3 km/s, and half by those that live longer than 2.8 ps. These medians follow whichever modes still carry the heat, so more scattering can raise them.", "By frequency, in steps of 10 cm⁻¹ from zero, the shares of the heat are 11, 32, 14, 13, 14, 5, 5 and 3%, with 4% above 80. By branch, counted from the lowest at each wavevector, the first 6 carry 30, 28, 28, 1, 3 and 6%, and the other 21 together 4%.", "These are the 8 modes with the largest shares of the heat on this mesh of 1,331 wavevectors, each with its number of equivalent wavevectors, its frequency, speed and lifetime, and their joint share: branch 3 at q = (1/11, 1/11, 1/11), ×8, 15 cm⁻¹, 2.6 km/s, 18 ps, 7.3%; branch 3 at q = (2/11, 0, 0), ×6, 18 cm⁻¹, 2.6 km/s, 19 ps, 5.3%; branch 1 at q = (2/11, 2/11, 0), ×12, 12 cm⁻¹, 1.3 km/s, 44 ps, 4.9%; branch 2 at q = (1/11, 1/11, 1/11), ×8, 8 cm⁻¹, 1.3 km/s, 40 ps, 4.0%; branch 1 at q = (1/11, 1/11, 1/11), ×8, 8 cm⁻¹, 1.3 km/s, 40 ps, 4.0%; branch 2 at q = (3/11, 1/11, 1/11), ×24, 15 cm⁻¹, 1.4 km/s, 15 ps, 3.7%; branch 1 at q = (3/11, 1/11, 1/11), ×24, 15 cm⁻¹, 1.3 km/s, 13 ps, 2.7%; branch 3 at q = (3/11, 1/11, 1/11), ×24, 29 cm⁻¹, 2.5 km/s, 2.8 ps, 2.2%. The modes nearest Γ also stand for the longer waves that the mesh misses, so their shares, and those of the lowest frequencies, depend on the mesh. The four-phonon rates are sampled at random, so the lifetime and share of a mode that is scattered mostly that way can be far off.", "It would be 55% higher without four-phonon scattering, the same with one isotope of each element, and the same by relaxation times. Tunnelling between modes gives 51% of it, or 0.44 W/(m K), which is left out of the shares of the heat above. Our own correction for the longest sound waves, which phono3py's mesh samples poorly, gives 6% of the conductivity. In grains of 100 nm, whose walls scatter every phonon, it is 0.80 W/(m K), or 92% as much. That includes 0.44 W/(m K) of tunnelling, which was calculated again with the walls' scattering added to the modes' widths. Of the heat in those grains, tunnelling aside, half is carried below 30 cm⁻¹ and nine tenths below 67, and the lowest three branches carry 84%. Tunnelling isn't calculated again for the mean values without four-phonon scattering and with one isotope of each element, but is held at 0.44 W/(m K).", "By the fitted force constants, the lowest optical mode at Γ is 65 cm⁻¹, with 100% of its kinetic energy on Cs; and the lowest mode of the waves that double the cell, at L, is 32 cm⁻¹, moving the atoms mostly across the wavevector, with 60% of its kinetic energy on Cs, 26% on F and 14% on Mn. Under 40 cm⁻¹ the fit can be off by tens of cm⁻¹, and can hide a weak instability. A mode can be low because its atoms are heavy, so these shares needn't show which atom is held most loosely.", "At 600 K its phonons are strongly damped. Heat then also shifts their frequencies, which is left out, and can change the value by a third or more.", "A separate calculation of its harmonic spectrum, by frozen waves, found no imaginary mode at its own wavevectors.", "The remaining notes are on the crystal's structure and ground state.", "The magnetic order is undecided, since the lowest states are too close to rank with confidence.", "The gap depends on the order: in r²SCAN+U and on the same k-points, another state, with opposed spins and no net moment, has a gap that is 0.12 eV wider."]}, "run_times": {"this_property": ["Drawing of randomly displaced supercells: 1 s on 4 vCPUs (AMD EPYC).", "r²SCAN+U single point, 44 runs (spin-polarised): from 7 s (45 atoms, 4 k-points) to 19 s (36 atoms, 2×2×2 k-mesh) on 16 vCPUs (AMD EPYC), summing to 8.6 min.", "r²SCAN+U single point, 16 runs (spin-polarised): from 17 s (27 atoms, 2×2×2 k-mesh) to 26 s (36 atoms, 4 k-points) on 4 vCPUs, summing to 6.1 min.", "PBEsol+U single point, 2 runs (9 atoms, spin-polarised): 7 s (4×4×4 k-mesh) and 10 s (6×6×6 k-mesh) on 4 vCPUs (AMD EPYC).", "PBEsol+U relaxation (9 atoms, 4×4×4 k-mesh, spin-polarised, 5 steps): 12 s on 4 vCPUs (AMD EPYC).", "PBEsol+U single point with band energies, 3 runs (9 atoms, 6×6×6 k-mesh, spin-polarised): from 8 s (bands at 12 k-points) to 13 s (bands at 32 k-points) on 4 vCPUs, summing to 30 s.", "PBEsol+U DFPT permittivity and Born charges with their ground state (9 atoms, 4×4×4 k-mesh, further k-points of its own for the field's response, spin-polarised): 20 s on 4 vCPUs (AMD EPYC).", "phono3py and FourPhonon, phonon Boltzmann transport with three-phonon scattering and randomly sampled four-phonon processes, after a fit of force constants to given forces (9 atoms, 1,331 three-phonon q-points): 43 s on 16 vCPUs (AMD EPYC).", "Together these used 3.0 vCPU-hours."]}}